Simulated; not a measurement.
{"formula": "Cu13Ge2", "space_group": "P-1", "property": "electric field gradients and quadrupole couplings", "method": {"name": "r²SCAN", "program": "dft", "known_error": "In our tests on 74 crystals, 83 quadrupole couplings of various elements lay typically 10% from the measured ones, and within 25% four times in five, though small ones can be far off."}, "notes": ["The gradients are for atoms at rest. Vzz is the tensor's principal value of largest size. A coupling is the size of eQVzz/h, for the isotope's tabulated quadrupole moment Q (Stone, IAEA, INDC(NDS)-0833, 2021). A site's number counts its element's sites in the structure's order."], "caution": "Some of these results are doubtful; see the notes after them.", "structure": {"cell": {"a": 4.434, "b": 6.298, "c": 6.829, "alpha": 71.27, "beta": 83.5, "gamma": 89.06}, "sites": [["Cu", "1a", 0, 0, 0], ["Cu", "2i", 0.1384, 0.2662, 0.2004], ["Cu", "2i", 0.203, 0.4043, 0.8094], ["Cu", "2i", 0.2704, 0.5319, 0.3963], ["Cu", "2i", 0.3341, 0.6651, 0.998], ["Cu", "2i", 0.3906, 0.8, 0.5994], ["Cu", "2i", 0.4644, 0.9332, 0.1942], ["Ge", "2i", 0.0781, 0.1456, 0.6093]], "relaxed_in": "r²SCAN", "starting_structure": "a calculated one from the Alexandria database"}, "values": {"sites": {"Cu1": {"Vzz_1e21_V_per_m2": 2.59, "asymmetry": 0.81, "Vzz_axis": "towards a neighbouring Ge", "isotope": "63Cu", "quadrupole_coupling_size_MHz": 13.8, "highest_NQR_line_MHz": 7.62}, "Cu2": {"Vzz_1e21_V_per_m2": 1.31, "asymmetry": 0.94, "Vzz_axis": "at 31° to its shortest bond (to Cu)", "isotope": "63Cu", "quadrupole_coupling_size_MHz": 6.94, "highest_NQR_line_MHz": 3.95}, "Cu3": {"Vzz_1e21_V_per_m2": 1.11, "asymmetry": 0.22, "Vzz_axis": "at 14° to its shortest bond (to Cu)", "isotope": "63Cu", "quadrupole_coupling_size_MHz": 5.91, "highest_NQR_line_MHz": 2.98}, "Cu4": {"Vzz_1e21_V_per_m2": 1.33, "asymmetry": 0.61, "Vzz_axis": "at 22° to its shortest bond (to Ge)", "isotope": "63Cu", "quadrupole_coupling_size_MHz": 7.07, "highest_NQR_line_MHz": 3.74}, "Cu5": {"Vzz_1e21_V_per_m2": -0.48, "asymmetry": 0.12, "Vzz_axis": "at 34° to its shortest bond (to Cu)", "isotope": "63Cu", "quadrupole_coupling_size_MHz": 2.58, "highest_NQR_line_MHz": 1.29}, "Cu6": {"Vzz_1e21_V_per_m2": 1.21, "asymmetry": 0.76, "Vzz_axis": "at 36° to its shortest bond (to Cu)", "isotope": "63Cu", "quadrupole_coupling_size_MHz": 6.41, "highest_NQR_line_MHz": 3.5}, "Cu7": {"Vzz_1e21_V_per_m2": 1.37, "asymmetry": 0.15, "Vzz_axis": "at 84° to its shortest bond (to Cu)", "isotope": "63Cu", "quadrupole_coupling_size_MHz": 7.27, "highest_NQR_line_MHz": 3.65}, "Ge": {"Vzz_1e21_V_per_m2": 3.94, "asymmetry": 0.48, "isotope": "73Ge", "quadrupole_coupling_size_MHz": 18.7, "highest_NQR_line_MHz": 3.05}}}, "ground_state": {"method": "r²SCAN", "program": "dft", "energy_above_hull_meV_per_atom": 23, "magnetic_order": "none"}, "notes_on_the_results": {"notes": ["At Cu3, a coarser mesh of k-points changes the gradient by 6%.", "At Cu4, a coarser mesh of k-points changes the gradient by 6%.", "At Cu5, a coarser mesh of k-points changes the gradient by 12%.", "At Cu6, a coarser mesh of k-points changes the gradient by 7%.", "By Löwdin's projections, Cu1's d orbitals hold 9.77 electrons, and dxy + dx²−y² − (dxz + dyz)/2 − dz² is +0.05, with z along the axis of Vzz; Cu4's d orbitals hold 9.78 electrons, and dxy + dx²−y² − (dxz + dyz)/2 − dz² is +0.03, with z along the axis of Vzz; Cu7's d orbitals hold 9.78 electrons, and dxy + dx²−y² − (dxz + dyz)/2 − dz² is +0.03, with z along the axis of Vzz. These counts move charge from anions to cations, so they compare only between sites with like neighbours, and to about 0.03 electron. A positive imbalance makes Vzz more positive, but uneven p orbitals, which aren't counted, often outweigh it.", "At Ge, a coarser mesh of k-points may change the gradient by up to a quarter, or by 0.04 × 10²¹ V/m² where it is small.", "Where the asymmetry is near 1, Vzz's sign and axis say little."]}, "run_times": {"this_property": ["r²SCAN single point with electric field gradients, 2 runs (15 atoms): 39 s (528 k-points) and 87 s (1,120 k-points) on 16 vCPUs (AMD EPYC).", "r²SCAN single point (15 atoms, 528 k-points): 86 s on 16 vCPUs (AMD EPYC).", "Together these used 57 vCPU-minutes."]}}